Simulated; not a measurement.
{"formula": "LaCeO2I2", "space_group": "P4mm", "property": "refractive index and optical absorption", "method": {"name": "r²SCAN+rVV10 by independent particles, moved to HSE06's gap, without excitons, local fields, phonons or spin–orbit coupling", "program": "dft", "known_error": "We have no test on magnets, and in our tests on 54 other crystals with direct gaps over 1.2 eV, it missed the refractive index measured below the gap by 3% on average."}, "notes": ["Spin–orbit coupling, which is left out, splits a partly filled f shell, and may change the gap and this spectrum markedly.", "The onsets share the error of HSE06's gap. We have no test on such magnets, and in our tests on 44 magnetic insulators of 3d metals HSE06 missed the measured gap by 0.7 eV on average.", "The remaining notes are on the crystal's structure and ground state.", "r²SCAN leaves the 4f electron of trivalent Ce at the Fermi level, which can make an insulator a metal. A partly filled 4f shell has several states in r²SCAN, and a calculation can end in one that is up to 0.1 eV per atom above the lowest.", "Beside the open 4f shell of trivalent Ce, Eu or Yb, the gap in r²SCAN+rVV10 usually opens at the 4f levels, and was 4 to 8 times too narrow in our tests on five oxides.", "r²SCAN+rVV10 can choose the wrong magnetic order, or give one to a crystal that really has none."], "caution": "Some of these results are doubtful; see the notes after them.", "structure": {"cell": {"a": 4.131, "c": 9.124}, "sites": [["La", "1a", 0, 0, 0], ["Ce", "1b", 0.5, 0.5, 0.2581], ["O", "2c", 0.5, 0, 0.131], ["I", "1a", 0, 0, 0.461], ["I", "1b", 0.5, 0.5, 0.7951]], "relaxed_in": "r²SCAN+rVV10", "starting_structure": "a calculated one from the Open Quantum Materials Database"}, "values": {"refractive_index_at_long_wavelengths": 1.96, "electronic_permittivity": 3.86, "refractive_index_at_589_nm": 2.0, "refractive_index_at_589_nm_by_polarisation": {"across c": 2.02, "along c": 1.95}, "birefringence_at_long_wavelengths": 0.074, "birefringence_at_589_nm": 0.079, "abbe_number": 44, "onset_of_direct_absorption_at_1_per_μm_eV": 3.88, "onset_above_band_gap_eV": 0.37, "onset_of_direct_absorption_at_10_per_μm_eV": 6.88, "direct_absorption_at_589_nm_per_μm": 0, "efficiency_of_an_ideal_solar_cell_0.5_μm_thick_by_direct_absorption_percent": 0.2}, "ground_state": {"method": "r²SCAN+rVV10", "program": "dft", "energy_above_hull_meV_per_atom": 1, "magnetic_order": "ferromagnetic", "kind_of_order_is_decided_in_this_method": false}, "notes_on_the_results": {"notes": ["Every transition is moved up by 2.84 eV, which makes the least direct gap 3.51 eV, as in HSE06. That is also its band gap.", "The transition across r²SCAN+rVV10's least direct gap, at Γ, is forbidden or nearly so: its Kane energy 2|p|²/m is under 0.01 eV. No transition at that point up to 3.0 eV higher has a mean Kane energy of 1 eV.", "Direct absorption that is under 1 per μm, but can still matter in a thick piece, begins at the least direct gap of 3.51 eV.", "Some polarisation reaches 1 per μm at 3.83 eV, but from 4.06 to 4.41 eV none does, and only at 6.28 eV do they all. By axis, it is first reached at 3.86 eV across c and 6.28 eV along c. In between, the strongest absorption falls back to 0.00 per μm, at 4.28 eV.", "Up to 11 eV, the mean ε₂, smoothed by 0.1 eV, has peaks of 5.6 at 7.9 eV, 8.0 at 9.8 eV and 7.3 at 10.6 eV.", "The shift exceeds the gap that it corrects, so the strength of the absorption near the edge is uncertain. Where that absorption is strong, the index is uncertain too, even at long wavelengths. In a magnet one shift for all transitions is crude, and those within an ion's own shell, which colour many such crystals, are missing. Its magnetic order, with its orbitals, has less symmetry than the given structure, and so adds to any difference between polarisations. Domains, or warmth, would average that part out. Local fields would lower the index and the absorption most for light polarised perpendicular to its layers. In our tests on four layered semiconductors, that index less the one within the layers was 0.2 to 0.6 too high, so a large birefringence may be half the real one, and a small one many times too small or of the wrong sign. If p, d or f levels of I form a band edge, spin–orbit coupling mixes them, which can brighten a weak or forbidden transition, though not one that parity forbids, and can shrink the spread between polarisations. r²SCAN+rVV10 misplaces the f levels of La and Ce, so the transitions from or to them are unreliable.", "The order of its spins splits polarisations that the given structure makes alike, so the spread of the onsets is unsure, and the birefringence may owe something to that order.", "A weaker band lies below the main absorption, and the onset at 1 per μm may be either's.", "The remaining notes are on the crystal's structure and ground state.", "The magnetic order is undecided, since the lowest states are too close to rank with confidence."]}, "run_times": {"this_property": ["HSE06 single point with band energies (6 atoms, 75 k-points, bands at 7 k-points, spin-polarised): 2.5 min on 16 vCPUs (AMD EPYC).", "r²SCAN+rVV10 single point with independent-particle optics, 2 runs (6 atoms, 252 k-points, spin-polarised): 1.9 min (1 k-point for the optics, 34 empty bands) and 8.6 min (53 empty bands, k·p interpolation between the k-points) on 4 vCPUs (AMD EPYC).", "Together these used 83 vCPU-minutes."]}}